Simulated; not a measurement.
{"formula": "BaF4", "space_group": "P2_1/m", "property": "lattice thermal conductivity", "of": {"temperature_K": 300}, "method": {"name": "the phonons' Boltzmann equation by relaxation times, with three-phonon and isotope scattering, and wave-like tunnelling between branches, on forces from r²SCAN", "program": "The DFT code and phono3py 4.13, with our own scripts for the force constants", "known_error": "In our tests near 300 K, some in PBEsol, crystals that were too anharmonic for this method or had imaginary modes came out at 0.3 to 4 times the measured value."}, "notes": ["An element's sites are numbered in the order in which the structure lists them.", "Wavevectors q are in the reciprocal axes of the conventional cell.", "The remaining notes are on the crystal's structure and ground state.", "The gap of a halide in r²SCAN is typically 25 to 35% too narrow, by our tests."], "caution": "Some of these results are doubtful; see the notes after them.", "structure": {"cell": {"a": 4.569, "b": 4.696, "c": 6.552, "beta": 92.22}, "sites": [["Ba", "2e", 0.2491, 0.25, 0.2516], ["F", "2e", 0.1072, 0.25, 0.6792], ["F", "2e", 0.3976, 0.25, 0.8244], ["F", "2e", 0.7352, 0.25, 0.4928], ["F", "2e", 0.7657, 0.25, 0.0082]], "relaxed_in": "r²SCAN", "starting_structure": "a calculated one from the Open Quantum Materials Database"}, "values": {"conductivity_W_per_m_K": null}, "ground_state": {"method": "r²SCAN", "program": "dft", "energy_above_hull_meV_per_atom": 12, "magnetic_order": "none"}, "notes_on_the_results": {"notes": ["The conductivity isn't settled, since the fitted force constants give imaginary phonons, among them one of 22i cm⁻¹ at q = (1/2, 1/2, 0) (in the Brillouin zone of P2_1/m), with 61% of its kinetic energy on Ba and 39% on F (19% on F2 and 18% on F1), so the crystal may be unstable at 0 K in this method, though the error from the fit or the k-points can be as large in a soft mode.", "With the imaginary modes simply left out, phono3py gives 1.2 W/(m K) at 300 K, as a mean over directions, with principal values from 0.89 to 1.9. That is by relaxation times and tunnelling, and without four-phonon scattering. It may be far off, and counts as no value. In our test in DFT, five real crystals with modes of up to 110i cm⁻¹ came out at 0.3 to 1.9 times their measured conductivities.", "In its harmonic spectrum, by frozen waves, a mode at Γ or on the zone's boundary is too soft, beside the calculation's noise, to be sure of its frequency or that it's real.", "The remaining notes are on the crystal's structure and ground state.", "The crystal's structure is within 0.1 Å of space group R-3m.", "The crystal's relaxation began in space group P-1 with 10 atoms in the primitive cell, and ended within 0.03 Å of the higher symmetry of space group P2_1/m."]}, "run_times": {"this_property": ["Drawing of randomly displaced supercells: 2 s on 4 vCPUs (Intel Xeon).", "r²SCAN single point, 24 runs (50 atoms): from 4 s (2×2×2 k-mesh) to 11 s (12 k-points) on 16 vCPUs (AMD EPYC), summing to 2.9 min.", "r²SCAN single point, 122 runs: from 8 s (30 atoms, 2×2×2 k-mesh) to 21 s (50 atoms, 6 k-points) on 4 vCPUs (AMD EPYC), summing to 26 min.", "r²SCAN DFPT permittivity and Born charges with their ground state (10 atoms, 96 k-points, further k-points of its own for the field's response): 21 s on 16 vCPUs (AMD EPYC).", "phono3py, harmonic phonons, after a fit of force constants to given forces (10 atoms, 847 q-points): 53 s on 16 vCPUs (Intel Xeon).", "phono3py, phonon Boltzmann transport by relaxation times with three-phonon scattering, after a fit of force constants to given forces (10 atoms, 847 q-points): 3.2 min on 16 vCPUs (Intel Xeon).", "Together these used 3.7 vCPU-hours."]}}